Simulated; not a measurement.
{"formula": "ThTi2O6", "space_group": "C2/c", "property": "band gap", "method": {"name": "HSE06, without phonons or spin–orbit coupling, but for the values that name the coupling", "program": "dft"}, "notes": ["HSE06's band edges were sought on its k-mesh, at points where the ground state's bands lie at or near their edges, and where its own levels pointed to a narrower gap. So a place that symmetry doesn't fix is usually taken from those bands, and is only rough.", "The change that spin–orbit coupling makes to the gap is from HSE06 made self-consistent with it.", "Coordinates of k are in the reciprocal axes of the conventional cell."], "structure": {"cell": {"a": 10.824, "b": 8.594, "c": 5.199, "beta": 115.1}, "sites": [["Th", "4e", 0, 0.1904, 0.25], ["Ti", "8f", 0.2308, 0.4182, 0.9409], ["O", "8f", 0.1369, 0.0413, 0.6524], ["O", "8f", 0.1406, 0.2577, 0.0317], ["O", "8f", 0.1395, 0.411, 0.5326]], "relaxed_in": "r²SCAN", "starting_structure": "a measured one from the Crystallography Open Database"}, "values": {"band_gap_eV": 4.91, "gap_type": "indirect", "valence_top_at": "near k = (0.5, 0.04, −0.04)", "conduction_bottom_at": "near k = (0.44, 0.03, −0.38)", "least_direct_gap_eV": 5.06, "least_direct_gap_at": "near k = (0.36, 0.32, 0.03)", "band_gap_with_spin_orbit_eV": 4.87, "least_direct_gap_with_spin_orbit_eV": 5.0}, "ground_state": {"method": "r²SCAN", "program": "dft", "energy_above_hull_meV_per_atom": 2, "band_gap_eV": 3.66, "band_gap_with_spin_orbit_eV": 3.64, "magnetic_order": "none"}, "notes_on_the_results": {"on_the_method": {"known_error": "In our tests on 35 oxides of early transition metals to which it gave over 4 eV, HSE06's gap was always wider than the measured one, mostly an edge of absorption, by 1.0 eV on average."}}, "run_times": {"this_property": ["HSE06 single point with band energies, 2 runs (18 atoms): 22 s (24 k-points, bands at 4 k-points) and 30 s (30 k-points, bands at 9 k-points) on 16 vCPUs (AMD EPYC).", "HSE06+SOC single point with band energies (18 atoms, 24 k-points, bands at 4 k-points): 6.1 min on 16 vCPUs (Intel Xeon).", "Together these used 1.8 vCPU-hours."]}}